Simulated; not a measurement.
{"formula": "AgTcO4", "space_group": "I4_1/a", "property": "Seebeck coefficient against doping and temperature", "of": {"carriers": "holes"}, "method": {"name": "Boltzmann equation at a constant relaxation time, on HSE06's bands with spin–orbit coupling, as our own script fitted them to its levels and r²SCAN's", "program": "The DFT code and BoltzTraP2 26.3.1", "known_error": "In our only tests with gaps over 1 eV in r²SCAN, on three oxides and TiCoSb, whose gaps reach 2.2 eV, it fell short of all 14 measured coefficients, typically by a third."}, "notes": ["BoltzTraP2 interpolated the bands from 194 k-points that symmetry leaves distinct, and misses further points near the edges by about 1 meV.", "Each mass is that of one parabolic band with as many holes and the same conductivity or Seebeck coefficient.", "The values without an axis are for grains of all orientations side by side.", "While one sign of carrier conducts, the coefficient depends on how the relaxation time changes with energy, and not on its length. The second set of values has scattering in proportion to the density of states, which in doped crystals missed measurements by more, nearly always falling short, and sometimes had the wrong sign.", "Doping only moves the Fermi level in the static crystal's bands, which is crude at 10²¹ per cm³. Phonon drag and polarons are left out, and whether the crystal can be so doped or so heated isn't calculated.", "The remaining notes are on the crystal's structure and ground state.", "r²SCAN puts Cu's and Ag's filled d levels too high, so such a compound's gap is typically 0.8 to 1.5 eV too narrow, and can close."], "caution": "Some of these results are doubtful; see the notes after them.", "values": {"net_doping_per_cm3": [1e+18, 1e+19, 1e+20, 1e+21], "seebeck_coefficient_microvolt_per_K": {"300 K": [771, 572, 375, 181], "600 K": [823, 625, 426, 227], "900 K": [854, 656, 457, 258]}, "seebeck_coefficient_with_scattering_by_density_of_states_microvolt_per_K": {"300 K": [716, 518, 322, 142], "600 K": [807, 608, 410, 217], "900 K": [845, 647, 448, 251]}, "seebeck_coefficient_by_axis_microvolt_per_K": {"a": {"300 K": [772, 574, 376, 181], "600 K": [822, 623, 425, 225], "900 K": [850, 652, 454, 254]}, "c": {"300 K": [736, 538, 340, 157], "600 K": [856, 658, 461, 271], "900 K": [917, 719, 521, 326]}}, "conductivity_over_relaxation_time_1e18_per_ohm_m_s": {"300 K": [0.0085, 0.085, 0.84, 7.7], "600 K": [0.0055, 0.055, 0.55, 5.1], "900 K": [0.0041, 0.041, 0.41, 3.9]}, "conductivity_over_relaxation_time_by_axis_1e18_per_ohm_m_s": {"a": {"300 K": [0.012, 0.12, 1.2, 11], "600 K": [0.0079, 0.079, 0.79, 7.4], "900 K": [0.0058, 0.058, 0.58, 5.5]}, "c": {"300 K": [0.001, 0.01, 0.1, 0.79], "600 K": [0.00066, 0.0065, 0.065, 0.61], "900 K": [0.00062, 0.0062, 0.062, 0.61]}}, "fermi_level_below_the_valence_band_top_eV": {"300 K": [-0.17, -0.11, -0.05, 0.01], "600 K": [-0.4, -0.29, -0.17, -0.04], "900 K": [-0.65, -0.47, -0.29, -0.11]}, "conductivity_mass_in_electron_masses": {"300 K": [3.3, 3.3, 3.4, 3.7], "600 K": [5.1, 5.1, 5.2, 5.5], "900 K": [6.9, 6.9, 6.9, 7.3]}, "seebeck_mass_in_electron_masses": {"300 K": [8.6, 8.6, 8.5, 8.1], "600 K": [6.4, 6.4, 6.4, 6.1], "900 K": [5.4, 5.4, 5.4, 5.2]}, "highest_power_factor_over_relaxation_time_1e10_W_per_m_K2_s": {"300 K": 25, "600 K": 26, "900 K": 26}, "doping_at_that_power_factor_per_cm3": {"300 K": 1e+21, "600 K": 1e+21, "900 K": 1e+21}, "seebeck_coefficient_at_that_power_factor_microvolt_per_K": {"300 K": 184, "600 K": 227, "900 K": 258}, "gap_of_these_bands_eV": 2.69}, "structure": {"origin_choice": 2, "cell": {"a": 5.292, "c": 11.596}, "sites": [["Ag", "4a", 0, 0.25, 0.125], ["Tc", "4b", 0, 0.25, 0.625], ["O", "16f", 0.1358, 0.0168, 0.7085]], "relaxed_in": "r²SCAN", "starting_structure": "a measured one from the Crystallography Open Database"}, "ground_state": {"method": "r²SCAN", "program": "dft", "energy_above_hull_meV_per_atom": 0, "magnetic_order": "none"}, "notes_on_the_results": {"notes": ["The bands are r²SCAN's, corrected by a fit to HSE06's own levels at 38 k-points. Near the edges the fit misses a point that is left out of it by about 1 meV, on average.", "The bands have a gap of 2.69 eV, against a gap of 1.68 eV in r²SCAN with spin–orbit coupling.", "Within 0.3 eV of their top, the valence bands have maxima at a point near k = (0.18, 0.33, 0.01) (4 valleys), at the zone-boundary point k = (0, 0, 1) (one valley, 0.12 eV lower) and at a point near k = (0.15, 0.04, 1) (one valley, 0.26 eV lower). Here k is in the reciprocal axes of the conventional cell. Valleys with a barrier of under 15 meV between them count as one.", "The highest power factor is sought among the dopings of 10¹⁷ to 10²¹ per cm³ that give the coefficient the carriers' own sign, and leave the Fermi level within 0.5 eV of the gap. At 600 and 900 K it is still rising at one of those limits."]}, "run_times": {"this_property": ["r²SCAN+SOC single point with band energies, 5 runs (12 atoms, 75 k-points): from 5 s (bands at 8 k-points) to 22 s (bands at 99 k-points) on 16 vCPUs (AMD EPYC), summing to 66 s.", "Gaussian-process model of a hybrid's correction to the bands, 3 runs: 1 to 2 s each on 4 vCPUs (Intel Xeon), summing to 4 s.", "HSE06+SOC single point with band energies, 2 runs (12 atoms, 32 k-points, light settings): 84 s (bands at 12 k-points) and 1.8 min (bands at 18 k-points) on 16 vCPUs (AMD EPYC).", "BoltzTraP2, band interpolation and Boltzmann transport (12 atoms, 12 bands, 194 irreducible k-points): 7 s on 4 vCPUs (Intel Xeon).", "BoltzTraP2, band interpolation and search for valleys (12 atoms, 12 bands, 194 irreducible k-points): 3 s on 4 vCPUs (Intel Xeon).", "Together these used 70 vCPU-minutes."]}}